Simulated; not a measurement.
{"title": "Au dissolved in NiAl", "series": ["Au in intermetallic compounds, on a host atom's site", "Guests in NiAl, on the Al site", "Guests in NiAl, on the Ni site"], "method": "Plane-wave PAW DFT in our DFT code, in a neutral periodic cell of the ideal crystal, of fixed size, at 0 K, with no zero-point energy or spin–orbit coupling. The learned potential PET-OMat-S 1.0 proposed starting structures, and gives none of the values. r²SCAN relaxed them with quicker settings: a 2×2×2 k-mesh, a smearing of 0.2 eV, coarser grids, larger cores for a host's late metals, and plane waves that fade out around 390 eV. r²SCAN's energies are single points at those structures, on a 6×6×6 mesh (interpolated from a coarser one) with that cutoff at 510 eV and a search for lower electronic and magnetic states, and are extrapolated from a smearing of 0.1 eV to none. PBEsol, RPBE and optB86b-vdW gave single points on the coarse mesh, with spin only where r²SCAN has moments and with those structures stretched to each one's own lattice, and take r²SCAN's correction for the mesh.", "definitions": "A solution energy is that of putting one guest atom in the crystal, and is positive where that costs energy. The guest comes from face-centred cubic Au. A removed host atom goes to a reservoir at either of two limits. Each is where the host meets that pure element (face-centred cubic Ni; face-centred cubic Al) or, if that comes first, where the other element's vacancies cost nothing. Each method has its own limits, which are named as in r²SCAN. These are outer bounds, which ignore antisites, the host's other compounds and any that the guest would form. A relaxation volume is by how much the defect would swell a free crystal, from the cell's pressure. The strain energy is roughly what that swelling would take off the solution energy, and hasn't been taken off. A route's highest saddle includes the making of any vacancy, and so is its activation energy in equilibrium, along its easiest direction. Routes and sites that aren't listed aren't compared, and may be lower.", "known_errors": "These solution energies haven't been checked against measurements. In compounds, activation energies were on average 51% off the measured ones, and 9 of 10 were too high. That misses our mark for the values. In tests, a final mesh 1.6 times as dense moved 9 solution energies by 0.03 eV on average (0.9% of their size, and 0.06 eV at most). Cells of twice the size moved 15 solution energies by 0.05 eV on average (1.4% of their size, and 0.19 eV at most). VASP in our DFT code's place moved 9 solution energies by 0.01 eV on average (0.3% of their size, and 0.03 eV at most).", "doubts": ["Some of these results are doubtful; see the notes after them."], "host": {"name": "NiAl", "structure": "CsCl type", "space_group": "Pm-3m (221)", "r²SCAN lattice constants, Å": [2.864, 2.864, 2.864], "r²SCAN bulk modulus, GPa": 176, "supercell": "108 sites, at least 12.15 Å from their images", "formation energy, eV per atom": {"r²SCAN": -0.67, "PBEsol": -0.67, "RPBE": -0.64, "optB86b-vdW": -0.66}, "r²SCAN mean Bader charges, e": {"Ni": -1.94, "Al": 1.94}, "r²SCAN chemical potentials, in eV from the pure elements'": {"Ni-rich": {"Ni": 0.0, "Al": -1.34}, "Al-rich (where Ni vacancies cost nothing)": {"Ni": -1.06, "Al": -0.29}}}, "sites": {"on the Ni site": {"solution energy, eV": {"against pure Ni": {"r²SCAN": 1.17, "PBEsol": 1.03, "RPBE": 1.04, "optB86b-vdW": 1.08}, "Ni-rich": {"r²SCAN": 1.17, "PBEsol": 1.03, "RPBE": 1.04, "optB86b-vdW": 1.08}, "Al-rich (where Ni vacancies cost nothing)": {"r²SCAN": 0.12, "PBEsol": -0.08, "RPBE": 0.0, "optB86b-vdW": 0.02}}, "agreement": "r²SCAN, PBEsol, RPBE and optB86b-vdW put its value against pure Ni from 1.03 to 1.17 eV, a spread of 12% of r²SCAN's value.", "in r²SCAN": {"guest's nearest atoms' distances, Å": {"Al": [2.59, 2.59, 2.59, 2.59, 2.59, 2.59, 2.59, 2.59], "Ni": [2.87, 2.88, 2.88, 2.88, 2.88, 2.88]}, "guest's Bader charge, e": -2.49, "guest's Bader volume, Å³": 24.2, "guest's moment, μB": 0.0, "relaxation volume, Å³": 8.8, "those distances in the perfect crystal, Å": {"Al": [2.48, 2.48, 2.48, 2.48, 2.48, 2.48, 2.48, 2.48], "Ni": [2.86, 2.86, 2.86, 2.86, 2.86, 2.86]}, "guest's distance from the site, Å": 0.0, "largest move of a host atom, Å": 0.11, "strain energy of the fixed cell, eV": 0.03, "atoms around the guest (x y z from it, Å)": "Al 1.49 -1.49 1.49; Al -1.49 -1.49 1.49; Al 1.49 1.49 1.49; Al -1.49 -1.49 -1.49; Al -1.49 1.49 1.49; Al 1.49 -1.49 -1.49; Al -1.49 1.49 -1.49; Al 1.49 1.50 -1.49; Ni -2.87 0.00 0.00; Ni 2.88 0.00 0.00; Ni 0.00 0.00 -2.88; Ni 0.00 0.00 2.88; Ni 0.00 2.88 0.00; Ni 0.00 -2.88 0.00"}}, "on the Al site": {"solution energy, eV": {"against pure Al": {"r²SCAN": 1.51, "PBEsol": 1.28, "RPBE": 1.31, "optB86b-vdW": 1.3}, "Ni-rich": {"r²SCAN": 0.17, "PBEsol": -0.06, "RPBE": 0.04, "optB86b-vdW": -0.01}, "Al-rich (where Ni vacancies cost nothing)": {"r²SCAN": 1.23, "PBEsol": 1.05, "RPBE": 1.08, "optB86b-vdW": 1.05}}, "agreement": "r²SCAN, PBEsol, RPBE and optB86b-vdW put its value against pure Al from 1.28 to 1.51 eV, a spread of 15% of r²SCAN's value.", "in r²SCAN": {"guest's nearest atoms' distances, Å": {"Ni": [2.61, 2.61, 2.61, 2.61, 2.61, 2.61, 2.61, 2.61], "Al": [2.82, 2.82, 2.83, 2.83, 2.83, 2.83]}, "guest's Bader charge, e": -1.12, "guest's Bader volume, Å³": 19.1, "guest's moment, μB": 0.0, "relaxation volume, Å³": 4.8, "those distances in the perfect crystal, Å": {"Ni": [2.48, 2.48, 2.48, 2.48, 2.48, 2.48, 2.48, 2.48], "Al": [2.86, 2.86, 2.86, 2.86, 2.86, 2.86]}, "guest's distance from the site, Å": 0.0, "largest move of a host atom, Å": 0.13, "strain energy of the fixed cell, eV": 0.01, "atoms around the guest (x y z from it, Å)": "Ni -1.51 -1.51 -1.50; Ni 1.51 1.50 1.50; Ni -1.51 -1.51 1.50; Ni -1.51 1.51 1.50; Ni 1.51 -1.51 -1.50; Ni -1.51 1.51 -1.50; Ni 1.51 1.51 -1.50; Ni 1.51 -1.50 1.50; Al 0.00 0.00 -2.82; Al 0.00 0.00 2.82; Al 0.00 2.83 0.00; Al 0.00 -2.83 0.00; Al -2.83 0.00 0.00; Al 2.83 0.00 0.00"}}}, "compared": {"Ni-rich": {"lowest of these sites": {"r²SCAN": "Al site", "PBEsol": "Al site", "RPBE": "Al site", "optB86b-vdW": "Al site"}, "each route's highest saddle over the guest on its lowest site, eV": {"by Ni vacancies": {"r²SCAN": 4.73, "PBEsol": 4.76, "RPBE": 4.35, "optB86b-vdW": 4.55}, "by Al vacancies": {"r²SCAN": 3.26, "PBEsol": 3.23, "RPBE": 2.73, "optB86b-vdW": 2.92}}, "lowest of these routes": {"r²SCAN": "by Al vacancies", "PBEsol": "by Al vacancies", "RPBE": "by Al vacancies", "optB86b-vdW": "by Al vacancies"}}, "Al-rich (where Ni vacancies cost nothing)": {"lowest of these sites": {"r²SCAN": "Ni site", "PBEsol": "Ni site", "RPBE": "Ni site", "optB86b-vdW": "Ni site"}, "each route's highest saddle over the guest on its lowest site, or in a pair with a vacancy where that lies lower, eV": {"by Ni vacancies": {"r²SCAN": 2.78, "PBEsol": 2.63, "RPBE": 2.39, "optB86b-vdW": 2.48}, "by Al vacancies": {"r²SCAN": 5.54, "PBEsol": 5.57, "RPBE": 4.93, "optB86b-vdW": 5.1}}, "such a pair's depth under the lowest site, with its vacancy paid for and with no clusters, eV": {"on Ni sites": {"r²SCAN": 0.11, "PBEsol": 0.09, "RPBE": 0.08, "optB86b-vdW": 0.09}}, "lowest of these routes": {"r²SCAN": "by Ni vacancies", "PBEsol": "by Ni vacancies", "RPBE": "by Ni vacancies", "optB86b-vdW": "by Ni vacancies"}}}, "notes_on_the_results": {"doubts": ["The route by Ni vacancies has doubts, which its own record lists."]}, "run_times": ["r²SCAN relaxation of the perfect supercell, in our DFT code (108 atoms): 32 s on 16 vCPUs (AMD EPYC).", "r²SCAN single points at the full cutoff, on the fine mesh with a search for lower electronic states, and on the coarse mesh, in our DFT code, 3 runs (108 atoms): 1,017 to 1,553 s each on 16 vCPUs (AMD EPYC).", "single points in PBEsol, RPBE, optB86b-vdW, in our DFT code, 3 runs (108 atoms): 93 to 169 s each on 8 vCPUs (AMD EPYC).", "relaxations of a reference crystal or molecule in each functional, in our DFT code, 8 runs (1 to 4 atoms): 4 to 18 s each on 8 vCPUs (AMD EPYC).", "a search for single sites' forms with the learned potential PET-OMat-S 1.0, which only proposes structures, 2 runs (108 atoms): 34 to 71 s each on 4 vCPUs (AMD EPYC, Intel Xeon).", "r²SCAN relaxations of one site, in our DFT code, 2 runs (108 atoms): 48 to 52 s each on 8 vCPUs (AMD EPYC)."]}